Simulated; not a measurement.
{"formula": "AgCuHgSiS4", "space_group": "I-4", "property": "point defect", "of": {"defect": "S vacancy"}, "method": {"name": "HSE06 supercell at one k-point, with the atoms held where r²SCAN left them after a search in PBEsol, and corrected for its size", "program": "VASP 6.6.1, with our DFT code for the band gap and the permittivities, and pydefect 0.10.1 for the correction", "known_error": "Seven anion vacancies' levels were 0.5 eV from measured ones on average."}, "notes": ["Charges from +2 to −2 were calculated, in a supercell of 48 atoms whose images lie 10.3 Å apart. There, at one mean-value k-point, away from Γ, VASP relaxed 16 defect structures with PBEsol, and then, with r²SCAN, the best at each charge that the defect held. A relaxation stops, often at its first step in the second functional, once it is predicted to gain under 4 meV more in the first or 8 meV in the second, and that gain is counted. One that runs out of steps may have up to 50 meV left. The size correction (after Kumagai and Oba) uses a static permittivity of 10.4 to 15.5 by axis.", "The remaining notes are on the crystal's structure and ground state.", "r²SCAN puts Cu's and Ag's filled d levels too high, so such a compound's gap is typically 0.6 to 1.1 eV too narrow, and can close."], "caution": "Some of these results are doubtful; see the notes after them.", "values": {"host_band_gap_eV": 1.46, "stable_charges": null, "transition_levels": [{"charges": "+2/0", "above_valence_band_eV": null, "below_conduction_band_eV": null}]}, "structure": {"cell": {"a": 5.574, "c": 10.657}, "sites": [["Ag", "2a", 0, 0, 0], ["Cu", "2b", 0, 0, 0.5], ["Hg", "2c", 0, 0.5, 0.25], ["Si", "2d", 0, 0.5, 0.75], ["S", "8g", 0.197, 0.2662, 0.6277]], "relaxed_in": "r²SCAN", "starting_structure": "a calculated one from the Open Quantum Materials Database"}, "ground_state": {"method": "r²SCAN", "program": "our DFT code", "energy_above_hull_meV_per_atom": 7, "magnetic_order": "none"}, "notes_on_the_results": {"notes": ["VASP then ran HSE06 on four of the defect's structures and on the perfect cell, with the atoms held. Those are the states that were stable in r²SCAN or might become so, and the hybrid hasn't tested any other charge. The valence-band top is the perfect cell's highest level, moved by r²SCAN's step from its k-point to the true top, and the gap of 1.5 eV is HSE06's by our DFT code. These values leave out spin–orbit coupling, which narrows the ground state's gap by 0.03 eV.", "As the Fermi level rises through the gap, the defect's charge seems to go from +2 to 0. (+2/0) isn't settled: at a charge of +1, not every starting structure settled in the search for a distortion that traps its electron. Whatever that state's energy, the charges +2 and 0 cross 0.46 eV above the valence-band top and 1.00 eV below the conduction-band bottom. The charge of 0 may not be stable at all, since the state at a charge of +1 may lie lower. No negative state was found to be stable in the gap (though the crossing (0/−1) lies only 0.05 eV inside the conduction band).", "Counting from the valence-band top, the study from r²SCAN's energies, in the same gap, has (+2/0) unsettled at 0.31 eV.", "At a charge of +2, its nearest Si (at first 2.15 Å away) moves about 0.65 Å outwards, its nearest Cu (at first 2.29 Å away) moves about 0.65 Å outwards, its nearest Ag (at first 2.53 Å away) moves about 0.6 Å outwards, and its nearest Hg (at first 2.60 Å away) moves about 0.55 Å outwards. At a charge of 0, one Hg atom nearby moves 2.1 Å, into the empty site, and then has 1 Si at 2.64 Å, 1 Cu at 2.79 Å and 1 Ag at 2.96 Å.", "Not every starting structure settled in the search for a distortion that traps an electron at a charge of +2, so a lower state at a charge of +1 may have been missed.", "At a charge of 0 it has in effect become Hg on S's site beside a vacancy of Hg. No barrier to that change was calculated, so a plain vacancy may persist, with other levels. Only the nearest neighbours are listed, so longer bonds may be left out."]}, "run_times": {"this_property": ["Our DFT code, r²SCAN single point (8 atoms, 4×4×4 k-mesh): 6 s on 4 vCPUs (AMD EPYC).", "Our DFT code, HSE06 single point with band energies (8 atoms, 5×5×5 k-mesh, bands at 2 k-points): 60 s on 16 vCPUs (AMD EPYC).", "Our DFT code, r²SCAN single point with band energies (8 atoms, 128 k-points, bands at 4 k-points): 11 s on 4 vCPUs (AMD EPYC).", "Our DFT code, r²SCAN DFPT Γ-point phonons, permittivity and Born charges with their ground state (8 atoms, 245 k-points, 980-point k-mesh for the density and further k-points of its own for the field's response): 62 s on 16 vCPUs (AMD EPYC).", "pydefect, finite-size charge corrections, 18 runs: 2 s each on 4 vCPUs, summing to 36 s.", "Its runs, timed or not, include those on the perfect crystal, and the semilocal search for the defect's structures."]}}